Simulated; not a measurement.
{"formula": "CeB4O6(OH)2Cl", "space_group": "Cc", "property": "refractive index and optical absorption", "method": {"name": "r²SCAN+U by independent particles, moved to HSE06's gap, without excitons, local fields, phonons or spin–orbit coupling", "program": "dft", "known_error": "We have no test on magnets, and in our tests on 54 other crystals with direct gaps over 1.2 eV, it missed the refractive index measured below the gap by 3% on average."}, "notes": ["Spin–orbit coupling, which is left out, splits a partly filled f shell, and may change the gap and this spectrum markedly.", "The onsets share the error of HSE06's gap. We have no test on such magnets, and in our tests on 44 magnetic insulators of 3d metals HSE06 missed the measured gap by 0.7 eV on average.", "The remaining notes are on the crystal's structure and ground state.", "In our tests on UO₂, CeO₂ and CeF₃, the gap in r²SCAN+U was about 1 to 3 eV too narrow (against the measured gaps in Chen and Kaltsoyannis, J. Phys. Chem. C 126, 11426, 2022; Lukens et al., Chemical Science, 2023; and Itoh et al., Journal of Luminescence, 2009).", "r²SCAN+U can choose the wrong magnetic order, or give one to a crystal that really has none."], "caution": "Some of these results are doubtful; see the notes after them.", "structure": {"cell": {"a": 6.514, "b": 11.227, "c": 9.753, "beta": 105.06}, "sites": [["Ce", "4a", 0, 0.2058, 0], ["H", "4a", 0.0647, -0.008, 0.1945], ["H", "4a", 0.198, 0.2072, 0.657], ["B", "4a", 0.1538, 0.0955, 0.3708], ["B", "4a", 0.3134, 0.4459, 0.9194], ["B", "4a", 0.3996, 0.2435, 0.8476], ["B", "4a", 0.4702, 0.0333, 0.9374], ["O", "4a", 0.0162, 0.0161, 0.4306], ["O", "4a", 0.1102, 0.0736, 0.2161], ["O", "4a", 0.1159, 0.2179, 0.3995], ["O", "4a", 0.1872, 0.4631, 0.4506], ["O", "4a", 0.2457, 0.3346, 0.8773], ["O", "4a", 0.3487, 0.2233, 0.6936], ["O", "4a", 0.3534, 0.1352, 0.9205], ["O", "4a", 0.3786, 0.0748, 0.442], ["Cl", "4a", 0.3639, 0.3243, 0.193]], "relaxed_in": "r²SCAN+U (U = 1 eV on Ce)", "starting_structure": "a measured one from the Crystallography Open Database"}, "values": {"refractive_index_at_long_wavelengths": 1.62, "electronic_permittivity": 2.64, "refractive_index_at_589_nm": 1.64, "refractive_index_at_589_nm_by_polarisation": {"at 7° from c": 1.62, "along b": 1.64, "nearly perpendicular to the bc plane": 1.65}, "birefringence_at_long_wavelengths": 0.032, "birefringence_at_589_nm": 0.032, "abbe_number": 84, "onset_of_direct_absorption_at_1_per_μm_eV": 6.94, "onset_above_band_gap_eV": 2.16, "onset_of_direct_absorption_at_10_per_μm_eV": 7.82, "direct_absorption_at_589_nm_per_μm": 0, "efficiency_of_an_ideal_solar_cell_0.5_μm_thick_by_direct_absorption_percent": 0.0}, "ground_state": {"method": "r²SCAN+U", "program": "dft", "energy_above_hull_meV_per_atom": 0, "magnetic_order": "ferromagnetic", "kind_of_order_is_decided_in_this_method": false}, "notes_on_the_results": {"notes": ["Every transition is moved up by 2.78 eV, which makes the least direct gap 4.78 eV, as in HSE06. That is also its band gap, to within 0.02 eV.", "The transition across r²SCAN+U's least direct gap, at Γ, is forbidden or nearly so: its Kane energy 2|p|²/m is under 0.01 eV. No transition at that point up to 3.0 eV higher has a mean Kane energy of 1 eV.", "Direct absorption that is under 1 per μm, but can still matter in a thick piece, begins at the least direct gap of 4.78 eV.", "The polarisations' onsets lie close together: their spread, from where one reaches 1 per μm to where all do, is 0.04 eV.", "Up to 12 eV, the mean ε₂, smoothed, has a peak of 0.57 at 8.0 eV.", "The shift exceeds the gap that it corrects, so the strength of the absorption near the edge is uncertain. Where that absorption is strong, the index is uncertain too, even at long wavelengths. In a magnet one shift for all transitions is crude, and those within an ion's own shell, which colour many such crystals, are missing. r²SCAN+U misplaces the f levels of Ce, so the transitions from or to them are unreliable.", "The remaining notes are on the crystal's structure and ground state.", "The magnetic order is undecided, since the lowest states are too close to rank with confidence."]}, "run_times": {"this_property": ["HSE06 single point with band energies (32 atoms, 24 k-points, bands at 2 k-points, spin-polarised): 11 min on 16 vCPUs (AMD EPYC).", "r²SCAN+U single point with independent-particle optics, 2 runs (32 atoms, 135 k-points, spin-polarised): 5.9 min (1 k-point for the optics, 67 empty bands) and 16 min (106 empty bands) on 16 vCPUs (AMD EPYC).", "Together these used 8.8 vCPU-hours."]}}